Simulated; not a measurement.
{"formula": "Ba2Cu2PaSe5", "space_group": "C2/m", "property": "refractive index and optical absorption", "method": {"name": "r²SCAN+rVV10 by independent particles, moved to HSE06's gap, without excitons, local fields, phonons or spin–orbit coupling", "program": "dft", "known_error": "In our test on PbTe, whose gap spin–orbit coupling nearly closes, this method falsely made it a solar cell of 28% efficiency."}, "notes": ["Spin–orbit coupling, which is left out, splits a partly filled f shell, and may change the gap and this spectrum markedly.", "The onsets share the error of HSE06's gap. We have no test on such magnets, and in our tests on four magnetic dioxides of actinides HSE06 missed the measured gap by 0.3 eV on average.", "The remaining notes are on the crystal's structure and ground state.", "Few compounds of Pa have been made, so a missing competing phase is likelier than usual.", "A partly filled 5f shell has several states in r²SCAN, and a calculation can end in one that is up to 0.1 eV per atom above the lowest, with another gap and another ranking of the magnetic orders.", "r²SCAN puts the filled 5f levels of protactinium too high and the empty ones too low, so the real gap may be much wider than r²SCAN's.", "The ground state's band edges weren't searched for again with spin–orbit coupling, so its gap with that may be too wide. The ground state's two gaps alone don't show whether spin–orbit coupling has inverted the bands.", "With spin–orbit coupling a gap in r²SCAN+rVV10 is usually too narrow, unless the bands are inverted, so it needn't be nearer the real one than the gap without.", "r²SCAN+rVV10 can choose the wrong magnetic order, or give one to a crystal that really has none."], "caution": "Some of these results are doubtful; see the notes after them.", "values": {"refractive_index_at_long_wavelengths": 2.57, "electronic_permittivity": 6.59, "refractive_index_at_589_nm": 2.76, "refractive_index_at_589_nm_by_polarisation": {"at 37° from a": 2.67, "at 11° from c": 2.78, "along b": 2.83}, "birefringence_at_long_wavelengths": 0.13, "birefringence_at_589_nm": 0.162, "abbe_number": null, "onset_of_direct_absorption_at_1_per_μm_eV": 1.7, "onset_above_band_gap_eV": 0.34, "onset_of_direct_absorption_at_10_per_μm_eV": 3.31, "direct_absorption_at_589_nm_per_μm": 1.4, "efficiency_of_an_ideal_solar_cell_0.5_μm_thick_by_direct_absorption_percent": 21.0}, "structure": {"cell": {"a": 14.04, "b": 4.24, "c": 9.694, "beta": 115.74}, "sites": [["Ba", "4i", 0.1753, 0, 0.6953], ["Cu", "4i", 0.4482, 0, 0.7092], ["Pa", "2a", 0, 0, 0], ["Se", "2d", 0, 0.5, 0.5], ["Se", "4i", 0.1478, 0, 0.3131], ["Se", "4i", 0.382, 0, 0.0624]], "relaxed_in": "r²SCAN+rVV10", "starting_structure": "a guess, made by putting other elements into another crystal's structure, and relaxing or resizing it with learned potentials"}, "ground_state": {"method": "r²SCAN+rVV10", "program": "dft", "energy_above_hull_meV_per_atom": 0, "magnetic_order": "antiferromagnetic"}, "notes_on_the_results": {"notes": ["Spin–orbit coupling takes much of r²SCAN+rVV10's gap, so this spectrum, which lacks it, may be far from the real one.", "Every transition is moved up by 1.04 eV, which makes the least direct gap 1.40 eV, as in HSE06. The band gap in HSE06 is 1.36 eV, and without phonons nothing is absorbed between the two.", "The transition across r²SCAN+rVV10's least direct gap is weak: its Kane energy 2|p|²/m is 0.03 eV, as a mean over polarisations. The first transition at that point whose mean Kane energy is 1 eV or more lies 2.51 eV higher.", "Some polarisation reaches 1 per μm at 1.42 eV, and at 2.49 eV all of them do, a spread of 1.07 eV. The first polarisation lies along c and the last at 51° from a, 66° apart. In between, the strongest absorption falls back to 0.65 per μm, at 1.90 eV.", "Up to 8 eV, the mean ε₂, smoothed by 0.1 eV, has a peak of 7.3 at 4.5 eV.", "Light of 589 nm lies above the direct gap, so the index there is the real part of a complex one, which we haven't tested and which can change fast with the wavelength. The mean index rises by 0.1719 from 656 to 486 nm, for an Abbe number of 10.3, which doesn't count, since the crystal absorbs at or near those wavelengths.", "Sunlight (AM1.5G) offers 34.4 mA/cm² above the band gap of 1.36 eV, of which a film 500 nm thick on a mirror, with no reflection at its front, absorbs 21.7. With only the radiative loss of a perfect absorber with that gap, a film's efficiency would be 21.0%. That is as uncertain as the absorption near the edge.", "The shift exceeds the gap that it corrects, so the strength of the absorption near the edge is uncertain. Where that absorption is strong, the index is uncertain too, even at long wavelengths. In a magnet one shift for all transitions is crude, and those within an ion's own shell, which colour many such crystals, are missing. With Pa, spin–orbit coupling could lower the edge by anything from almost nothing to about 1.2 eV, and no value from this spectrum is corrected for that. If p, d or f levels of Pa form a band edge, spin–orbit coupling mixes them, which can brighten a weak or forbidden transition, though not one that parity forbids, and can shrink the spread between polarisations. r²SCAN+rVV10 misplaces the f levels of Pa, so the transitions from or to them are unreliable.", "The remaining notes are on the crystal's structure and ground state.", "The ground state's moments on protactinium are the spins alone, without the orbital moments that spin–orbit coupling brings. The real moments on protactinium, and their order, may be quite different, or they may vanish.", "Against the structure on which the magnetic orders were first compared, the lowest one's relaxation strains the crystal by up to 1.5% and shifts atoms by up to 0.06 Å."]}, "run_times": {"this_property": ["HSE06 single point with band energies, 2 runs (20 atoms, 18 k-points, bands at 7 k-points, spin-polarised): 11 to 22 min each on 32 vCPUs (Intel Xeon).", "PBEsol+U single point, 2 runs (20 atoms, 6 k-points, spin-polarised): 42 s to 4.2 min each on 4 vCPUs (Intel Xeon).", "PBEsol+U search for the lowest filling of the orbitals (20 atoms, 6 k-points, spin-polarised, light settings): 3.4 min on 4 vCPUs (Intel Xeon).", "r²SCAN+rVV10 single point with independent-particle optics, 2 runs (20 atoms, 240 k-points, spin-polarised): 30 min (1 k-point for the optics, 70 empty bands) and 2.5 h (138 empty bands, k·p interpolation between the k-points) on 32 vCPUs (Intel Xeon).", "Together these used 115 vCPU-hours."]}}